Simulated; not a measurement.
{"formula": "LaPd3", "space_group": "Pm-3m", "property": "relaxed structure and ground state", "method": {"name": "PBE+D3", "program": "dft", "in_general": "The crystal is relaxed with density functional theory in a plane-wave PAW code, using PBE+D3, with spin. That is PBE, a GGA functional, with the D3(BJ) correction for dispersion forces. DFT starts from a learned potential's guess (PET-MAD or PET-OMat) where that lies near the starting structure, and from the starting structure too where the guess goes far. A few collinear magnetic orders are tried wherever a moment survives, and the relaxation keeps the starting symmetry unless such an order lowers it. All this is at 0 K, for perfectly ordered crystals, without zero-point energy, spin–orbit coupling or a Hubbard U."}, "values": {"volume_Å3_per_atom": 18.07, "density_g_per_cm3": 10.53, "formation_energy_eV_per_atom": -0.802, "band_gap_eV": 0.0, "magnetic_order": "none"}, "structure": {"cell": {"a": 4.165}, "sites": [["La", "1a", 0, 0, 0], ["Pd", "3c", 0, 0.5, 0.5]], "relaxed_in": "PBE+D3", "starting_structure": "a measured one from the Crystallography Open Database", "before_relaxation": {"space_group": "Pm-3m", "cell": {"a": 4.228}, "sites": [["La", "1a", 0, 0, 0], ["Pd", "3c", 0, 0.5, 0.5]]}}, "measured": ["Measured at an unlisted temperature: a = 4.228 Å (Croft and Levine, Journal of Applied Physics 53, 2122, 1982; COD 1523422). The relaxed volume is 4.4% smaller."], "notes_on_the_results": {"notes": ["Relaxed LaPd₃: space group Pm-3m, 4 atoms in the primitive cell, 18.07 Å³ per atom, 10.53 g/cm³", "Neighbours: La has 12 Pd at 2.95 Å [cuboctahedron]. Pd has 4 La at 2.95 Å and 8 Pd at 2.95 Å [cuboctahedron].", "Formation energy: −0.802 eV per atom, from double hcp La (space group P6_3/mmc) and fcc Pd (space group Fm-3m).", "Magnetism: no moments. No lower state came from starting with parallel spins.", "Band gap (PBE+D3): none, so it is a metal. The density of states at the Fermi level, averaged over about 0.1 eV, is 0.23 per eV per atom."]}, "run_times": {"this_calculation": ["PBE+D3 single point, 4 runs (4 atoms): from 3 s (128 k-points, spin-polarised) to 4 s (500 k-points, spin-polarised, light settings) on 4 vCPUs (AMD EPYC), summing to 14 s.", "PBE+D3 relaxation, 2 runs (4 atoms): 5 s (500 k-points, 5 steps) and 9 s (2,916 k-points, 4 steps) on 4 vCPUs (AMD EPYC).", "PBE+D3 single point with band energies (4 atoms, 686 k-points, bands at 118 k-points): 5 s on 4 vCPUs (AMD EPYC).", "s-dftd3, D3 dispersion energies at several volumes (4 atoms): 1 s on 4 vCPUs (AMD EPYC).", "Together these used 2.3 vCPU-minutes."]}}